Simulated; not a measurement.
{"formula": "Fe3Ga", "space_group": "P6_3/mmc", "property": "phonon spectrum", "method": {"name": "harmonic phonons by finite displacements in r²SCAN", "program": "Our DFT code for the forces and phonopy 4.13 for the interpolation, with our own scripts for the force constants and sums", "known_error": "In our tests of r²SCAN, 11 of 136 crystals with a measured structure had an imaginary mode, and in 7 crystals whose lowest mode was at 20i to 73i cm⁻¹, VASP's lay within 9 cm⁻¹ of it."}, "notes": ["The force constants are from frozen waves at 12 distinct wavevectors, on a superlattice that is at least 16 Å across. The softest waves were calculated again with more k-points.", "The electrons are smeared by 0.15 eV, which weakens any anomaly that comes from the Fermi surface.", "The zone's boundary is listed only where a wave doubles the cell.", "The k-points can move a metal's low modes far: in our tests a denser mesh raised one by half in one metal, and made a large imaginary one real in another.", "The dispersion's lines are in the reciprocal axes of the conventional cell, and run from Γ up to the wave that doubles the primitive cell. A point with * is interpolated, which is least sure for the lowest branches, and can make a real mode imaginary. A mode with * that lies below the lowest calculated one may be the interpolation's own error.", "A negative frequency is an imaginary one.", "The remaining notes are on the crystal's structure and ground state.", "A real form can lie above another if it is made at high pressure or temperature. DFT can also misrank two forms, as r²SCAN puts rutile above anatase, and hcp Co above bcc.", "r²SCAN puts the magnetic metals Cr, Fe and Co too low in energy beside many of their compounds, so one that has been made can seem unstable, most of all where that element is among its competing phases.", "r²SCAN can give a metal moments that are too large, or that the real one lacks, and can choose the wrong order."], "caution": "Some of these results are doubtful; see the notes after them.", "structure": {"cell": {"a": 5.163, "c": 4.228}, "sites": [["Fe", "6h", 0.8405, 0.681, 0.25], ["Ga", "2c", "1/3", "2/3", 0.25]], "relaxed_in": "r²SCAN", "starting_structure": "a calculated one from the Materials Project"}, "values": {"has_imaginary_modes": true, "most_imaginary_frequency_cm-1": -27, "most_imaginary_at": "M", "highest_frequency_cm-1": 305, "optical_frequencies_at_gamma_cm-1": [79, 79, 109, 109, 132, 132, 141, 147, 200, 200, 201, 209, 213, 233, 233, 273, 273, 276, 281, 281, 305], "frequencies_at_zone_boundary_cm-1": {"M": [-27, 81, 85, 91, 100, 131, 150, 155, 162, 175, 178, 185, 190, 207, 215, 219, 230, 233, 233, 248, 255, 261, 275, 285], "A": [87, 87, 87, 87, 156, 156, 168, 168, 168, 168, 183, 183, 183, 183, 195, 195, 214, 214, 281, 281, 298, 298, 298, 298], "L": [117, 117, 129, 129, 141, 141, 168, 168, 170, 170, 177, 177, 199, 199, 212, 212, 227, 227, 257, 257, 272, 272, 282, 282]}, "dispersion_cm-1": {"(ζ, 0, 0)": {"ζ = 0": [0, 0, 0, 79, 79, 109, 109, 132, 132, 141, 147, 200, 200, 201, 209, 213, 233, 233, 273, 273, 276, 281, 281, 305], "ζ = 1/8*": [-18, 20, 40, 86, 94, 111, 116, 130, 138, 143, 144, 200, 202, 203, 209, 213, 233, 236, 268, 271, 275, 277, 278, 302], "ζ = 1/4": [-26, 41, 74, 93, 110, 122, 131, 132, 137, 152, 154, 195, 202, 208, 213, 213, 233, 243, 253, 263, 263, 270, 275, 296], "ζ = 1/3*": [-28, 56, 89, 93, 105, 133, 138, 141, 142, 161, 164, 190, 200, 211, 213, 216, 233, 240, 248, 251, 256, 265, 274, 291], "ζ = 3/8*": [-28, 63, 92, 94, 100, 132, 143, 145, 152, 164, 169, 187, 199, 212, 213, 218, 233, 234, 245, 251, 252, 264, 274, 289], "ζ = 1/2": [-27, 81, 85, 91, 100, 131, 150, 155, 162, 175, 178, 185, 190, 207, 215, 219, 230, 233, 233, 248, 255, 261, 275, 285]}, "(ζ, ζ, 0)": {"ζ = 0": [0, 0, 0, 79, 79, 109, 109, 132, 132, 141, 147, 200, 200, 201, 209, 213, 233, 233, 273, 273, 276, 281, 281, 305], "ζ = 1/6*": [35, 48, 61, 111, 112, 115, 123, 142, 142, 146, 169, 191, 202, 208, 213, 216, 235, 245, 248, 258, 262, 264, 274, 294], "ζ = 1/4": [66, 72, 74, 103, 108, 123, 125, 137, 168, 168, 179, 196, 204, 204, 215, 217, 230, 238, 241, 250, 250, 251, 273, 286], "ζ = 1/3*": [83, 83, 93, 93, 94, 124, 137, 137, 140, 189, 189, 201, 201, 215, 217, 217, 223, 223, 242, 242, 249, 249, 273, 283], "ζ = 1/2": [-27, 81, 85, 91, 100, 131, 150, 155, 162, 175, 178, 185, 190, 207, 215, 219, 230, 233, 233, 248, 255, 261, 275, 285]}, "(0, 0, ζ)": {"ζ = 0": [0, 0, 0, 79, 79, 109, 109, 132, 132, 141, 147, 200, 200, 201, 209, 213, 233, 233, 273, 273, 276, 281, 281, 305], "ζ = 1/8*": [20, 20, 60, 87, 87, 119, 119, 135, 135, 146, 147, 196, 198, 198, 212, 227, 227, 227, 275, 275, 279, 285, 285, 300], "ζ = 1/4": [43, 43, 99, 99, 116, 142, 142, 143, 143, 148, 161, 185, 192, 192, 213, 213, 215, 252, 280, 280, 282, 286, 294, 294], "ζ = 3/8*": [66, 66, 100, 100, 150, 155, 155, 160, 165, 165, 175, 177, 182, 182, 198, 198, 210, 251, 276, 283, 289, 289, 299, 299], "ζ = 1/2": [87, 87, 87, 87, 156, 156, 168, 168, 168, 168, 183, 183, 183, 183, 195, 195, 214, 214, 281, 281, 298, 298, 298, 298]}}, "density_of_states": {"bin_width_cm-1": 20, "percent_of_modes": [0, 1, 1, 2, 4, 8, 8, 11, 9, 10, 12, 8, 6, 13, 6, 0], "percent_imaginary": 0.2}, "mean_frequency_cm-1": null, "zero_point_energy_meV_per_atom": null, "vibrational_entropy_J_per_K_mol_atoms": null, "isochoric_heat_capacity_J_per_K_mol_atoms": null}, "ground_state": {"method": "r²SCAN", "program": "our DFT code", "energy_above_hull_meV_per_atom": 38, "magnetic_order": "ferromagnetic"}, "notes_on_the_results": {"notes": ["There are imaginary modes at 2 of the 12 wavevectors that were calculated. The lowest calculated mode is 27i cm⁻¹ at M. It has 93% of its kinetic energy on Fe, and moves the atoms mostly perpendicular to c. Fe moves furthest. So in r²SCAN the crystal would distort at 0 K, but that functional can invent such a mode in a magnetic metal. In our test it gave a stable ferromagnet (hcp Co) a mode of about 250i cm⁻¹ in two codes, where PBEsol has a real one at 266 cm⁻¹.", "The sums over the modes don't count as values, since they need every mode to be real. With every imaginary mode, which is 0.2% of all, taken as a real one of the same size, the sums over the zone give a mean frequency of 188 cm⁻¹, a zero-point energy of 35.0 meV per atom, and at 298 K an entropy of 30.2 and a heat capacity of 23.1 J/(K·mol of atoms).", "The forces are those of its calculated ferromagnetic order at 0 K.", "The remaining notes are on the crystal's structure and ground state.", "The crystal lies 38 meV per atom above another structure of this formula, a measured one (COD 1525358) in space group Pm-3m."]}, "run_times": {"this_property": ["Our DFT code, r²SCAN single point, 56 runs (spin-polarised): from 13 s (8 atoms, 12×12×12 k-mesh) to 9.1 min (32 atoms, 432 k-points) on 16 vCPUs (AMD EPYC), summing to 5.2 h.", "Our DFT code, r²SCAN single point, 5 runs (32 atoms, 576 k-points, spin-polarised): 5.0 to 7.4 min each on 32 vCPUs (AMD EPYC), summing to 33 min.", "phonopy, phonon spectrum and thermal properties from given force constants (8 atoms): 2 s on 4 vCPUs (AMD EPYC).", "phonopy, phonon density of states from given force constants (8 atoms): 3 s on 4 vCPUs (AMD EPYC).", "phonopy, phonon dispersion from given force constants (8 atoms): 3 s on 4 vCPUs (AMD EPYC).", "Together these used 101 vCPU-hours."]}}